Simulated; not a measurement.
{"material": "Hf0.5Zr0.5O2 with Sc on 6.25% of the cation sites and compensating vacancies on 1.56% of the O sites, stress-free", "wanted": "its permittivity, stiffness and piezoelectric constants", "series": ["Hf0.5Zr0.5O2 with 2 X on cation sites and 1 anion vacancy, in a cell of 32 formula units, stress-free: the element X changes", "Fluorite oxides with 2 Sc on cation sites and 1 anion vacancy, in a cell of 32 formula units, stress-free: the host changes", "Hf0.5Zr0.5O2 with 2n Sc on cation sites and n anion vacancies, in a cell of 32 formula units, stress-free: the number n changes"], "method": "Plane-wave PAW DFT in our DFT code, at 0 K, in a neutral periodic cell of 32 formula units, Hf15Zr15Sc2O63, with a smooth cutoff centred at 570 eV (510 in HSE06). Structures were searched with the learned potential PET-MAD, and relaxed on the forces of r²SCAN+rVV10. The cations are in one fixed quasi-random arrangement. Vacancies and guest anions are on the lowest sites that a search of each stress-free phase found. The search for the tetragonal phase leans against forms in which Hf and Zr lose their eighth bond, so such a form can lie lower. The cell's edges are relaxed and its angles held, but for the monoclinic one. Values in r²SCAN, PBEsol, LDA and HSE06 are each relaxed again in that functional, on its own lattice. Gaps are between the last filled and the first empty level on four k-points that include Γ, after a search for lower electronic states. Optical permittivities and Born charges are by perturbation theory, on k-points that our DFT code refines. The ions' harmonic response, the stiffness and the Berry phases are by finite differences on the k-point (¼, ¼, ¼), and in HSE06 on those four points.", "definitions": "Permittivities are relative and at fixed strain, stiffnesses are at fixed field, and piezoelectric constants are the proper ones. All are those of one domain, with no part from moving walls, hopping defects or a change of phase. Axes 1, 2 and 3 are x, y and z, which lie along or near each cell's a, b and c. In the polar phase a is the long axis, and c points along the polarisation as counted from the fluorite structure. The tetragonal phase has a cell like the fluorite's, and its fourfold axis is that of its largest shift, which is usually a. d33f is along c, with the plane across it clamped. A mean is a third of the trace. The effective polar frequency is that at which one vibration with all the Born charges' strength would give the ions' part of the permittivity. The shifts are means along axis 3, for a field or a strain along it, and linearity is tested only there. Coordinations are Hoppe's effective ones.", "known_errors": ["Mean errors of r²SCAN+rVV10 against measurements at room temperature, with marks that were set beforehand: monoclinic and polar fluorites' static permittivity, 17% on 4 values (mark 25%); bulk yttria-stabilised zirconia's static permittivity, 21% on 4 values (mark 20%) and 44% on 1 change with doping, which misses; doped tetragonal and cubic films' static permittivity, 41% on 6 values (mark 25%), which misses; yttria-stabilised zirconia's optical permittivity, 9% on 1 value (mark 10%).", "For HfO2 and its alloys alone, the sizes were off by these amounts: static permittivity −31 to +145% (8 values).", "For ZrO2 and its alloys alone, the sizes were off by these amounts: static permittivity −11 to +27% (6 values); optical permittivity +9% (1 value).", "Laboratories differ by up to about half on these permittivities. Stiffnesses, piezoelectric constants, strained films and uncompensated vacancies weren't checked against measurements.", "Against denser k-meshes, in one or two doped cells, the semilocal permittivities, stiffnesses and e33 moved by 0.2% at most, and the shears' e by under 2%, but the one k-point splits tetragonal HfO2's two equal principal values by up to 6%.", "In 16 polar cells VASP, along our DFT code's patterns of shifts, differed on average by 2.9% in the ions' part of ε33, 3.7% in e33 and 0.6% in C33.", "In 3 doped hafnias, the standard deviation between two or three quasi-random arrangements was 0 to 2% in the monoclinic phase's mean static permittivity, 1 to 5% in the polar one's, 18 to 39% in the tetragonal one's and 7 to 43% in e33.", "In 5 doped zirconias, the standard deviation between two or three quasi-random arrangements was 0 to 1% in the monoclinic phase's mean static permittivity, 1 to 10% in the polar one's, 2 to 7% in the tetragonal one's and 3 to 32% in e33."], "doubts": ["Some of these results are doubtful; see the notes after them."], "phases": {"polar orthorhombic (Pca2₁)": {"mean_static_permittivity": {"r²SCAN+rVV10": 22.7, "r²SCAN": 23.4, "PBEsol": 24.0, "LDA": 22.6, "HSE06": 22.4}, "static_permittivity_11_22_33": {"r²SCAN+rVV10": [19.8, 23.9, 24.3], "r²SCAN": [20.3, 24.8, 25.1], "PBEsol": [21.0, 25.8, 25.3], "LDA": [19.9, 24.2, 23.8], "HSE06": [19.5, 23.7, 24.2]}, "mean_optical_permittivity": {"r²SCAN+rVV10": 4.85, "r²SCAN": 4.83, "PBEsol": 5.28, "LDA": 5.28, "HSE06": 4.5}, "e33_C_per_m2": {"r²SCAN+rVV10": -1.32, "r²SCAN": -1.17, "PBEsol": -1.26, "LDA": -1.43, "HSE06": -1.15}, "e31_C_per_m2": {"r²SCAN+rVV10": -1.31, "r²SCAN": -1.58, "PBEsol": -1.29, "LDA": -0.95, "HSE06": -1.64}, "e32_C_per_m2": {"r²SCAN+rVV10": -1.51, "r²SCAN": -1.5, "PBEsol": -1.45, "LDA": -1.4, "HSE06": -1.44}, "e15_C_per_m2": {"r²SCAN+rVV10": -0.19, "r²SCAN": -0.25, "PBEsol": -0.2, "LDA": -0.12, "HSE06": -0.27}, "e24_C_per_m2": {"r²SCAN+rVV10": 0.67, "r²SCAN": 0.66, "PBEsol": 0.7, "LDA": 0.74, "HSE06": 0.57}, "d33_pm_per_V": {"r²SCAN+rVV10": -2.0, "r²SCAN": -1.4, "PBEsol": -1.9, "LDA": -2.6, "HSE06": -1.3}, "d31_pm_per_V": {"r²SCAN+rVV10": -1.9, "r²SCAN": -3.1, "PBEsol": -1.9, "LDA": -0.5, "HSE06": -3.5}, "d32_pm_per_V": {"r²SCAN+rVV10": -2.5, "r²SCAN": -2.3, "PBEsol": -2.4, "LDA": -2.4, "HSE06": -2.0}, "d15_pm_per_V": {"r²SCAN+rVV10": -2.2, "r²SCAN": -3.0, "PBEsol": -2.5, "LDA": -1.4, "HSE06": -3.3}, "d24_pm_per_V": {"r²SCAN+rVV10": 7.8, "r²SCAN": 7.8, "PBEsol": 8.8, "LDA": 8.8, "HSE06": 6.6}, "d33f_pm_per_V": {"r²SCAN+rVV10": -3.36, "r²SCAN": -2.98, "PBEsol": -3.34, "LDA": -3.65, "HSE06": -2.86}, "C11_C22_C33_GPa": {"r²SCAN+rVV10": [380, 394, 392], "r²SCAN": [360, 392, 393], "PBEsol": [365, 377, 376], "LDA": [400, 397, 390], "HSE06": [356, 402, 403]}, "C23_C13_C12_GPa": {"r²SCAN+rVV10": [131, 116, 151], "r²SCAN": [129, 108, 140], "PBEsol": [128, 115, 147], "LDA": [137, 132, 166], "HSE06": [131, 104, 137]}, "C44_C55_C66_GPa": {"r²SCAN+rVV10": [86, 86, 122], "r²SCAN": [84, 81, 117], "PBEsol": [80, 81, 115], "LDA": [84, 89, 124], "HSE06": [87, 80, 117]}, "Hill_bulk_and_shear_moduli_GPa": {"r²SCAN+rVV10": [218, 108], "r²SCAN": [211, 105], "PBEsol": [211, 102], "LDA": [228, 108], "HSE06": [211, 107]}, "gap_eV": {"r²SCAN+rVV10": 3.88, "r²SCAN": 3.95, "PBEsol": 3.49, "LDA": 3.45, "HSE06": 5.1}, "lattice_constants_A": {"r²SCAN+rVV10": [5.241, 5.04, 5.074], "r²SCAN": [5.257, 5.051, 5.089], "PBEsol": [5.233, 5.034, 5.067], "LDA": [5.187, 4.996, 5.024], "HSE06": [5.247, 5.046, 5.082]}, "what_explains_them_in_r²SCAN+rVV10": {"volume_per_cation_site_A3": 33.5, "density_g_per_cm3": 7.966, "by_element": {"Sc": {"coordination": 6.2, "bond_A": 2.137, "bader_charge_e": 2.12, "mean_born_charge_e": 3.92, "shift_against_O_pm_per_MV_per_cm": 0.99, "shift_against_O_pm_per_percent_of_strain": -1.31}, "Hf": {"coordination": 6.7, "bond_A": 2.129, "bader_charge_e": 2.73, "mean_born_charge_e": 5.21, "shift_against_O_pm_per_MV_per_cm": 0.76, "shift_against_O_pm_per_percent_of_strain": -0.96}, "Zr": {"coordination": 6.7, "bond_A": 2.142, "bader_charge_e": 2.69, "mean_born_charge_e": 5.3, "shift_against_O_pm_per_MV_per_cm": 0.83, "shift_against_O_pm_per_percent_of_strain": -1.01}, "O": {"coordination": 3.4, "bond_A": 2.134, "bader_charge_e": -1.36, "mean_born_charge_e": -2.63}}, "largest_shear_stress_that_the_held_shape_leaves_GPa": 0.7, "anions'_mean_polar_shift_A": 0.272, "vacancies'_and_guest_anions'_sites": [{"what": "anion vacancy", "bonded_sites": ["Hf", "Sc", "Zr"], "nearest_dopant_A": 2.0}], "effective_polar_frequency_per_cm": 309, "ions'_part_of_the_permittivity_33": {"linear": 19.5, "between fields of ±1 MV/cm": 19.5}, "with_the_ions_clamped": {"e33_C_per_m2": 0.6, "C33_GPa": 435}, "ions'_part_of_e33_C_per_m2": {"linear": -1.92, "between strains of ±0.5%": -1.92}}}, "tetragonal (P4₂/nmc)": {"mean_static_permittivity": {"r²SCAN+rVV10": 57.0, "r²SCAN": 81.7, "PBEsol": 62.0, "LDA": 43.6, "HSE06": 62.4}, "static_permittivity's_principal_values": {"r²SCAN+rVV10": [19.1, 68.9, 83.1], "r²SCAN": [19.3, 72.7, 153.2], "PBEsol": [20.5, 76.4, 89.0], "LDA": [20.6, 54.6, 55.5], "HSE06": [19.4, 66.9, 101.0]}, "mean_optical_permittivity": {"r²SCAN+rVV10": 4.91, "r²SCAN": 4.87, "PBEsol": 5.35, "LDA": 5.38, "HSE06": 4.56}, "Hill_bulk_and_shear_moduli_GPa": {"r²SCAN+rVV10": [181, 62]}, "gap_eV": {"r²SCAN+rVV10": 4.53, "r²SCAN": 4.56, "PBEsol": 4.08, "LDA": 4.05, "HSE06": 5.7}, "lattice_constants_A": {"r²SCAN+rVV10": [5.163, 5.063, 5.064], "r²SCAN": [5.191, 5.077, 5.079], "PBEsol": [5.149, 5.056, 5.056], "LDA": [5.085, 5.015, 5.015], "HSE06": [5.174, 5.07, 5.07]}, "share_of_Hf_and_Zr_with_eight_bonds_of_those_that_vacancies_allow": {"r²SCAN+rVV10": 1.0, "r²SCAN": 0.91, "PBEsol": 1.0, "LDA": 1.0, "HSE06": 0.95}, "what_explains_them_in_r²SCAN+rVV10": {"volume_per_cation_site_A3": 33.09, "density_g_per_cm3": 8.066, "by_element": {"Sc": {"coordination": 6.4, "bond_A": 2.154, "bader_charge_e": 2.13, "mean_born_charge_e": 3.96, "shift_against_O_pm_per_MV_per_cm": 4.02}, "Hf": {"coordination": 6.6, "bond_A": 2.136, "bader_charge_e": 2.74, "mean_born_charge_e": 5.29, "shift_against_O_pm_per_MV_per_cm": 2.92}, "Zr": {"coordination": 6.8, "bond_A": 2.16, "bader_charge_e": 2.7, "mean_born_charge_e": 5.39, "shift_against_O_pm_per_MV_per_cm": 2.67}, "O": {"coordination": 3.4, "bond_A": 2.148, "bader_charge_e": -1.36, "mean_born_charge_e": -2.67}}, "largest_shear_stress_that_the_held_shape_leaves_GPa": 0.4, "anions'_mean_tetragonal_shift_along_a_b_c_A": [0.24, 0.01, 0.0], "vacancies'_and_guest_anions'_sites": [{"what": "anion vacancy", "bonded_sites": ["Hf", "Hf", "Sc", "Zr"], "nearest_dopant_A": 2.1}], "effective_polar_frequency_per_cm": 182, "ions'_part_of_the_permittivity_33": {"linear": 69.9, "between fields of ±1 MV/cm": 70.1}}}, "monoclinic (P2₁/c)": {"mean_static_permittivity": {"r²SCAN+rVV10": 18.2, "r²SCAN": 18.6, "PBEsol": 19.1, "LDA": 18.1, "HSE06": 17.9}, "static_permittivity's_principal_values": {"r²SCAN+rVV10": [15.3, 19.0, 20.3], "r²SCAN": [15.7, 19.3, 20.7], "PBEsol": [16.1, 19.9, 21.5], "LDA": [15.2, 18.8, 20.4], "HSE06": [15.3, 18.5, 19.8]}, "mean_optical_permittivity": {"r²SCAN+rVV10": 4.69, "r²SCAN": 4.66, "PBEsol": 5.08, "LDA": 5.09, "HSE06": 4.35}, "Hill_bulk_and_shear_moduli_GPa": {"r²SCAN+rVV10": [191, 96]}, "gap_eV": {"r²SCAN+rVV10": 3.91, "r²SCAN": 3.96, "PBEsol": 3.49, "LDA": 3.44, "HSE06": 5.1}, "lattice_constants_A": {"r²SCAN+rVV10": [5.283, 5.119, 5.193], "r²SCAN": [5.312, 5.14, 5.192], "PBEsol": [5.286, 5.12, 5.181], "LDA": [5.231, 5.074, 5.149], "HSE06": [5.308, 5.143, 5.178]}, "what_explains_them_in_r²SCAN+rVV10": {"angles_deg": [90.0, 90.0, 99.3], "volume_per_cation_site_A3": 34.65, "density_g_per_cm3": 7.703, "by_element": {"Sc": {"coordination": 6.2, "bond_A": 2.129, "bader_charge_e": 2.11, "mean_born_charge_e": 3.89, "shift_against_O_pm_per_MV_per_cm": 0.54}, "Hf": {"coordination": 6.7, "bond_A": 2.124, "bader_charge_e": 2.72, "mean_born_charge_e": 5.14, "shift_against_O_pm_per_MV_per_cm": 0.5}, "Zr": {"coordination": 6.6, "bond_A": 2.137, "bader_charge_e": 2.68, "mean_born_charge_e": 5.23, "shift_against_O_pm_per_MV_per_cm": 0.55}, "O": {"coordination": 3.4, "bond_A": 2.132, "bader_charge_e": -1.35, "mean_born_charge_e": -2.59}}, "largest_shear_stress_that_the_held_shape_leaves_GPa": 0.5, "vacancies'_and_guest_anions'_sites": [{"what": "anion vacancy", "bonded_sites": ["Hf", "Sc", "Zr"], "nearest_dopant_A": 2.0}], "effective_polar_frequency_per_cm": 349, "ions'_part_of_the_permittivity_33": {"linear": 14.2, "between fields of ±1 MV/cm": 14.2}}}}, "changes": {"from": "Hf0.5Zr0.5O2, stress-free", "the polar phase's mean static permittivity": {"r²SCAN+rVV10": -0.2, "r²SCAN": -0.2, "PBEsol": -0.2, "LDA": -0.1, "HSE06": -0.3, "methods_agree_on_the_sign": "too close to tell"}, "the polar phase's e33, in C/m²": {"r²SCAN+rVV10": 0.2, "r²SCAN": 0.2, "PBEsol": 0.18, "LDA": 0.18, "HSE06": 0.2, "methods_agree_on_the_sign": "yes"}, "the polar phase's d33 with its plane clamped, in pm/V": {"r²SCAN+rVV10": 0.52, "r²SCAN": 0.5, "PBEsol": 0.48, "LDA": 0.51, "HSE06": 0.46, "methods_agree_on_the_sign": "yes"}, "the tetragonal phase's mean static permittivity": {"r²SCAN+rVV10": -3.2, "r²SCAN": 4.4, "PBEsol": -1.4, "LDA": -2.6, "HSE06": -0.5, "methods_agree_on_the_sign": "no"}, "the monoclinic phase's mean static permittivity": {"r²SCAN+rVV10": -0.3, "r²SCAN": -0.2, "PBEsol": -0.3, "LDA": -0.4, "HSE06": -0.2, "methods_agree_on_the_sign": "too close to tell"}}, "r²SCAN+rVV10_structure_of_the_polar_phase": {"cell_A": [[10.482, 0.0, 0.0], [0.0, 10.08, 0.0], [0.0, 0.0, 10.148]], "fractional_positions": {"Sc": "0.9845 0.9947 0.9976; 0.7759 0.4711 0.7388", "Hf": "0.9833 0.9899 0.5029; 0.0175 0.7607 0.2507; 0.9837 0.4916 0.4981; 0.0170 0.2563 0.7511; 0.7348 0.7568 0.5006; 0.7341 0.2572 0.4988; 0.4985 0.7643 0.7398; 0.5146 0.7590 0.2493; 0.4871 0.4913 0.0017; 0.4862 0.4898 0.5026; 0.5183 0.2608 0.7515; 0.2658 0.9904 0.2478; 0.2319 0.7601 0.0011; 0.2308 0.7586 0.4989; 0.2329 0.2594 0.0019", "Zr": "0.0133 0.7574 0.7541; 0.9823 0.4919 0.9984; 0.0169 0.2565 0.2471; 0.7668 0.9894 0.7501; 0.7689 0.9943 0.2537; 0.7430 0.7668 0.0169; 0.7658 0.4921 0.2526; 0.7367 0.2584 0.0012; 0.4846 0.9919 0.9962; 0.4842 0.9947 0.4975; 0.5147 0.2594 0.2497; 0.2594 0.9940 0.7504; 0.2671 0.4901 0.7511; 0.2662 0.4927 0.2500; 0.2333 0.2583 0.4993", "O": "0.8622 0.8539 0.8771; 0.8811 0.8518 0.6259; 0.8683 0.8543 0.3781; 0.8837 0.8560 0.1306; 0.9132 0.5963 0.8244; 0.8185 0.5879 0.5656; 0.9356 0.5905 0.3193; 0.8154 0.5908 0.0718; 0.8728 0.3469 0.8734; 0.8857 0.3500 0.6221; 0.8657 0.3553 0.3748; 0.8840 0.3590 0.1246; 0.9341 0.0865 0.8114; 0.8138 0.0859 0.5668; 0.9354 0.0902 0.3248; 0.8177 0.0924 0.0746; 0.6167 0.8598 0.8726; 0.6291 0.8921 0.6253; 0.6157 0.8917 0.3754; 0.6334 0.8991 0.1264; 0.5751 0.6529 0.5852; 0.6835 0.6620 0.3214; 0.5723 0.6585 0.0711; 0.6207 0.3987 0.8741; 0.6337 0.3882 0.6235; 0.6164 0.3951 0.3761; 0.6334 0.3940 0.1257; 0.6795 0.1534 0.8243; 0.5660 0.1598 0.5707; 0.6826 0.1609 0.3214; 0.5652 0.1603 0.0681; 0.3608 0.8557 0.8712; 0.3772 0.8576 0.6197; 0.3648 0.8543 0.3716; 0.3857 0.8553 0.1214; 0.4449 0.5925 0.8229; 0.3228 0.5955 0.5747; 0.4359 0.5921 0.3246; 0.3201 0.5924 0.0701; 0.3700 0.3554 0.8755; 0.3855 0.3562 0.6257; 0.3675 0.3579 0.3762; 0.3831 0.3561 0.1244; 0.4362 0.0857 0.8144; 0.3148 0.0900 0.5677; 0.4341 0.0891 0.3173; 0.3183 0.0889 0.0669; 0.1151 0.8923 0.8758; 0.1303 0.8930 0.6247; 0.1164 0.8958 0.3763; 0.1368 0.8909 0.1281; 0.1811 0.6560 0.8230; 0.0687 0.6572 0.5716; 0.1835 0.6604 0.3218; 0.0660 0.6602 0.0707; 0.1179 0.3954 0.8745; 0.1341 0.3950 0.6250; 0.1160 0.3941 0.3740; 0.1350 0.3964 0.1241; 0.1856 0.1636 0.8206; 0.0669 0.1581 0.5709; 0.1861 0.1601 0.3172; 0.0694 0.1620 0.0687"}}, "notes_on_the_results": {"doubts": ["The methods disagree widely on the tetragonal phase's mean static permittivity: from 43.6 to 81.7."]}, "run_times": ["one phase's search with PET-MAD, and its r²SCAN+rVV10 relaxations in our DFT code, 3 runs (95 atoms): 752 to 953 s each on 4 vCPUs (AMD EPYC).", "one phase's search with PET-MAD, and its r²SCAN+rVV10 relaxations in our DFT code, 3 runs (95 atoms): 1,273 to 1,340 s each on 8 vCPUs (AMD EPYC).", "r²SCAN+rVV10 relaxations and responses to fields and strains, for 3 phases, in our DFT code (95 atoms): 4,118 s on 8 vCPUs (AMD EPYC).", "the phases relaxed again in r²SCAN, in our DFT code, with steps from PET-MAD (95 atoms): 209 s on 4 vCPUs (AMD EPYC).", "r²SCAN relaxations and responses to fields and strains, for 3 phases, in our DFT code (95 atoms): 2,293 s on 8 vCPUs (AMD EPYC).", "the phases relaxed again in PBEsol, in our DFT code, with steps from PET-MAD (95 atoms): 124 s on 4 vCPUs (AMD EPYC).", "PBEsol relaxations and responses to fields and strains, for 3 phases, in our DFT code (95 atoms): 1,641 s on 8 vCPUs (AMD EPYC).", "the phases relaxed again in LDA, in our DFT code, with steps from PET-MAD (95 atoms): 153 s on 4 vCPUs (AMD EPYC).", "LDA relaxations and responses to fields and strains, for 3 phases, in our DFT code (95 atoms): 1,618 s on 8 vCPUs (AMD EPYC).", "HSE06 relaxations and responses to fields and strains, for 3 phases, in our DFT code (95 atoms): 484 s on one H100."]}